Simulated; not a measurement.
{"series": "Grain boundaries in Cu (fcc): symmetric tilt about [-111]", "what_changes": "the tilt angle, which is 0° on (110)", "about": "These values are gathered from the members' own records, and the series may have further members that aren't given here. A pair of members is compared in the methods that have both. The methods disagree on it if two put it in opposite orders, each by more than any stated margin, and it's otherwise too close to tell if one is within that margin. Signs are counted likewise. A percentage is null where the mean size is within the margin. Agreement between methods doesn't show that they're right.", "quantities": [{"quantity": "the boundary's energy, in J/m²", "methods_and_checks": ["DFT at 0 K in the DFT code, on the lowest form that a search with potentials found, but for any that was set aside. r²SCAN relaxed it, and PBEsol and RPBE are single points, scaled to their own bulk volumes. The parted faces keep the boundary's repeat, with no larger reconstruction, and may keep part of the boundary. This sort missed its lab check, of clean boundaries in metals. The median of three of our higher-energy boundaries stood for a polycrystal. The energies were measured hot, and ours are at 0 K. Works of separation are unchecked."], "members": [{"member": "11.6°, Σ73 (981)[-111] symmetric tilt boundary", "note": "Few or none of the search's random starts led straight to this form, so a lower one may well exist. With all its atoms free, the cleaved cell's thin grains or its second boundary changed, and r²SCAN's work of separation was 2.52 J/m². So the half of it around that boundary was held, which can leave the work a few per cent high. The grains are distorted even in their middles (an atom's neighbours lie up to 0.31 Å from their places), so the two boundaries interact. ", "r²SCAN": 0.607, "PBEsol": 0.63, "RPBE": 0.496}, {"member": "13.2°, Σ57 (871)[-111] symmetric tilt boundary", "note": "Few or none of the search's random starts led straight to this form, so a lower one may well exist. A lower candidate was set aside, since its grains had distorted to their middles or its relaxation hadn't ended. With all its atoms free, the cleaved cell's thin grains or its second boundary changed, and r²SCAN's work of separation was 2.40 J/m². So the half of it around that boundary was held, which can leave the work a few per cent high. The grains are distorted even in their middles (an atom's neighbours lie up to 0.23 Å from their places), so the two boundaries interact. ", "r²SCAN": 0.668, "PBEsol": 0.694, "RPBE": 0.545}, {"member": "15.2°, Σ43 (761)[-111] symmetric tilt boundary", "r²SCAN": 0.727, "PBEsol": 0.756, "RPBE": 0.591}, {"member": "17.9°, Σ31 (651)[-111] symmetric tilt boundary", "r²SCAN": 0.793, "PBEsol": 0.825, "RPBE": 0.645}, {"member": "21.8°, Σ21 (541)[-111] symmetric tilt boundary", "r²SCAN": 0.861, "PBEsol": 0.896, "RPBE": 0.703}, {"member": "24.4°, Σ67 (972)[-111] symmetric tilt boundary", "r²SCAN": 0.901, "PBEsol": 0.94, "RPBE": 0.733}, {"member": "27.8°, Σ13 (431)[-111] symmetric tilt boundary", "r²SCAN": 0.94, "PBEsol": 0.977, "RPBE": 0.76}, {"member": "32.2°, Σ39 (752)[-111] symmetric tilt boundary", "r²SCAN": 0.961, "PBEsol": 1.006, "RPBE": 0.781}, {"member": "34.0°, Σ79 (10 7 3)[-111] symmetric tilt boundary", "r²SCAN": 0.979, "PBEsol": 1.024, "RPBE": 0.793}, {"member": "38.2°, Σ7 (321)[-111] symmetric tilt boundary", "r²SCAN": 0.951, "PBEsol": 0.993, "RPBE": 0.774}, {"member": "43.6°, Σ49 (853)[-111] symmetric tilt boundary", "r²SCAN": 0.967, "PBEsol": 1.01, "RPBE": 0.787}, {"member": "46.8°, Σ19 (532)[-111] symmetric tilt boundary", "r²SCAN": 0.943, "PBEsol": 0.984, "RPBE": 0.766}, {"member": "52.7°, Σ61 (954)[-111] symmetric tilt boundary", "note": "Few or none of the search's random starts led straight to this form, so a lower one may well exist.", "r²SCAN": 0.884, "PBEsol": 0.919, "RPBE": 0.716}, {"member": "60°, Σ3 (112)[1-10] symmetric tilt boundary", "r²SCAN": 0.663, "PBEsol": 0.684, "RPBE": 0.535}], "agreement": {"margin": 0.02, "all methods": {"on_each_member's_sign": {"agree": 14, "disagree": 0}, "on_each_pair's_order": {"agree": 78, "disagree": 0, "too_close_to_tell": 13}}, "PBEsol against r²SCAN": {"on_each_member's_sign": {"agree": 14, "disagree": 0}, "on_each_pair's_order": {"agree": 80, "disagree": 0, "too_close_to_tell": 11}, "mean_difference": 0.0352, "mean_absolute_difference_as_percent_of_the_mean_size": 4.2, "mean_absolute_difference_in_changes_between_members_as_percent_of_their_mean_size": 6.4}, "RPBE against r²SCAN": {"on_each_member's_sign": {"agree": 14, "disagree": 0}, "on_each_pair's_order": {"agree": 78, "disagree": 0, "too_close_to_tell": 13}, "mean_difference": -0.159, "mean_absolute_difference_as_percent_of_the_mean_size": 18.7, "mean_absolute_difference_in_changes_between_members_as_percent_of_their_mean_size": 19.3}}}, {"quantity": "the work of separation, in J/m²", "methods_and_checks": ["DFT at 0 K in the DFT code, on the lowest form that a search with potentials found, but for any that was set aside. r²SCAN relaxed it, and PBEsol and RPBE are single points, scaled to their own bulk volumes. The parted faces keep the boundary's repeat, with no larger reconstruction, and may keep part of the boundary. This sort missed its lab check, of clean boundaries in metals. The median of three of our higher-energy boundaries stood for a polycrystal. The energies were measured hot, and ours are at 0 K. Works of separation are unchecked."], "members": [{"member": "11.6°, Σ73 (981)[-111] symmetric tilt boundary", "note": "Few or none of the search's random starts led straight to this form, so a lower one may well exist. With all its atoms free, the cleaved cell's thin grains or its second boundary changed, and r²SCAN's work of separation was 2.52 J/m². So the half of it around that boundary was held, which can leave the work a few per cent high. The grains are distorted even in their middles (an atom's neighbours lie up to 0.31 Å from their places), so the two boundaries interact. ", "r²SCAN": 3.22, "PBEsol": 3.39, "RPBE": 2.29}, {"member": "13.2°, Σ57 (871)[-111] symmetric tilt boundary", "note": "Few or none of the search's random starts led straight to this form, so a lower one may well exist. A lower candidate was set aside, since its grains had distorted to their middles or its relaxation hadn't ended. With all its atoms free, the cleaved cell's thin grains or its second boundary changed, and r²SCAN's work of separation was 2.40 J/m². So the half of it around that boundary was held, which can leave the work a few per cent high. The grains are distorted even in their middles (an atom's neighbours lie up to 0.23 Å from their places), so the two boundaries interact. ", "r²SCAN": 3.11, "PBEsol": 3.28, "RPBE": 2.2}, {"member": "15.2°, Σ43 (761)[-111] symmetric tilt boundary", "r²SCAN": 3.03, "PBEsol": 3.19, "RPBE": 2.13}, {"member": "17.9°, Σ31 (651)[-111] symmetric tilt boundary", "r²SCAN": 2.97, "PBEsol": 3.13, "RPBE": 2.08}, {"member": "21.8°, Σ21 (541)[-111] symmetric tilt boundary", "r²SCAN": 2.9, "PBEsol": 3.06, "RPBE": 2.03}, {"member": "24.4°, Σ67 (972)[-111] symmetric tilt boundary", "r²SCAN": 2.86, "PBEsol": 3.02, "RPBE": 2.0}, {"member": "27.8°, Σ13 (431)[-111] symmetric tilt boundary", "r²SCAN": 2.81, "PBEsol": 2.96, "RPBE": 1.96}, {"member": "32.2°, Σ39 (752)[-111] symmetric tilt boundary", "r²SCAN": 2.78, "PBEsol": 2.93, "RPBE": 1.93}, {"member": "34.0°, Σ79 (10 7 3)[-111] symmetric tilt boundary", "r²SCAN": 2.76, "PBEsol": 2.91, "RPBE": 1.92}, {"member": "38.2°, Σ7 (321)[-111] symmetric tilt boundary", "r²SCAN": 2.79, "PBEsol": 2.94, "RPBE": 1.94}, {"member": "43.6°, Σ49 (853)[-111] symmetric tilt boundary", "r²SCAN": 2.74, "PBEsol": 2.89, "RPBE": 1.9}, {"member": "46.8°, Σ19 (532)[-111] symmetric tilt boundary", "r²SCAN": 2.75, "PBEsol": 2.9, "RPBE": 1.9}, {"member": "52.7°, Σ61 (954)[-111] symmetric tilt boundary", "note": "Few or none of the search's random starts led straight to this form, so a lower one may well exist.", "r²SCAN": 2.77, "PBEsol": 2.92, "RPBE": 1.92}, {"member": "60°, Σ3 (112)[1-10] symmetric tilt boundary", "r²SCAN": 2.93, "PBEsol": 3.09, "RPBE": 2.06}], "agreement": {"margin": 0.04, "all methods": {"on_each_member's_sign": {"agree": 14, "disagree": 0}, "on_each_pair's_order": {"agree": 68, "disagree": 0, "too_close_to_tell": 23}}, "PBEsol against r²SCAN": {"on_each_member's_sign": {"agree": 14, "disagree": 0}, "on_each_pair's_order": {"agree": 71, "disagree": 0, "too_close_to_tell": 20}, "mean_difference": 0.156, "mean_absolute_difference_as_percent_of_the_mean_size": 5.4, "mean_absolute_difference_in_changes_between_members_as_percent_of_their_mean_size": 4.8}, "RPBE against r²SCAN": {"on_each_member's_sign": {"agree": 14, "disagree": 0}, "on_each_pair's_order": {"agree": 68, "disagree": 0, "too_close_to_tell": 23}, "mean_difference": -0.869, "mean_absolute_difference_as_percent_of_the_mean_size": 30.1, "mean_absolute_difference_in_changes_between_members_as_percent_of_their_mean_size": 18.7}}}, {"quantity": "the excess volume, in Å³/Å²", "methods_and_checks": ["DFT at 0 K in the DFT code, on the lowest form that a search with potentials found, but for any that was set aside. r²SCAN relaxed it, and PBEsol and RPBE are single points, scaled to their own bulk volumes. The parted faces keep the boundary's repeat, with no larger reconstruction, and may keep part of the boundary. This sort missed its lab check, of clean boundaries in metals. The median of three of our higher-energy boundaries stood for a polycrystal. The energies were measured hot, and ours are at 0 K. Works of separation are unchecked."], "members": [{"member": "11.6°, Σ73 (981)[-111] symmetric tilt boundary", "note": "Few or none of the search's random starts led straight to this form, so a lower one may well exist. With all its atoms free, the cleaved cell's thin grains or its second boundary changed, and r²SCAN's work of separation was 2.52 J/m². So the half of it around that boundary was held, which can leave the work a few per cent high. The grains are distorted even in their middles (an atom's neighbours lie up to 0.31 Å from their places), so the two boundaries interact. ", "r²SCAN": 0.16}, {"member": "13.2°, Σ57 (871)[-111] symmetric tilt boundary", "note": "Few or none of the search's random starts led straight to this form, so a lower one may well exist. A lower candidate was set aside, since its grains had distorted to their middles or its relaxation hadn't ended. With all its atoms free, the cleaved cell's thin grains or its second boundary changed, and r²SCAN's work of separation was 2.40 J/m². So the half of it around that boundary was held, which can leave the work a few per cent high. The grains are distorted even in their middles (an atom's neighbours lie up to 0.23 Å from their places), so the two boundaries interact. ", "r²SCAN": 0.17}, {"member": "15.2°, Σ43 (761)[-111] symmetric tilt boundary", "r²SCAN": 0.22}, {"member": "17.9°, Σ31 (651)[-111] symmetric tilt boundary", "r²SCAN": 0.24}, {"member": "21.8°, Σ21 (541)[-111] symmetric tilt boundary", "r²SCAN": 0.26}, {"member": "24.4°, Σ67 (972)[-111] symmetric tilt boundary", "r²SCAN": 0.27}, {"member": "27.8°, Σ13 (431)[-111] symmetric tilt boundary", "r²SCAN": 0.28}, {"member": "32.2°, Σ39 (752)[-111] symmetric tilt boundary", "r²SCAN": 0.3}, {"member": "34.0°, Σ79 (10 7 3)[-111] symmetric tilt boundary", "r²SCAN": 0.29}, {"member": "38.2°, Σ7 (321)[-111] symmetric tilt boundary", "r²SCAN": 0.25}, {"member": "43.6°, Σ49 (853)[-111] symmetric tilt boundary", "r²SCAN": 0.26}, {"member": "46.8°, Σ19 (532)[-111] symmetric tilt boundary", "r²SCAN": 0.24}, {"member": "52.7°, Σ61 (954)[-111] symmetric tilt boundary", "note": "Few or none of the search's random starts led straight to this form, so a lower one may well exist.", "r²SCAN": 0.22}, {"member": "60°, Σ3 (112)[1-10] symmetric tilt boundary", "r²SCAN": 0.1}]}]}